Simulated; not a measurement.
{"formula": "VF4", "space_group": "P2_1/c", "property": "lattice thermal conductivity", "of": {"temperature_K": 300}, "method": {"name": "the phonons' Boltzmann equation with three-phonon, four-phonon and isotope scattering but none by spins, and wave-like tunnelling between branches, on forces from r²SCAN+U+rVV10", "program": "The DFT code, phono3py 4.13 and FourPhonon 1.3, with our own scripts for the force constants", "known_error": "In our test of r²SCAN+rVV10 near 300 K on 14 crystals of layers or chains, and none of molecules, it was typically a factor of 1.4 from the measured value, and mostly too high. None of those was a metal or a magnet, or held hydrogen."}, "notes": ["The conductivity is a mean over directions, for the perfect lattice as it is at 0 K, whether or not that survives to this temperature.", "The force constants were fitted to the forces in 142 randomly displaced supercells, with Born charges found by perturbation theory with PBEsol+U, on the crystal as relaxed in that, with a U of 2.4 eV on V.", "Across weak bonds the value is the least sure: in three layered crystals, other random supercells moved it by 11 to 24%, and the ratio of the best direction to the worst by up to 37%.", "The forces are those of the antiferromagnetic state that was calculated, at 0 K. Heat that the spins carry is left out, and so is their scattering of phonons. That scattering would lower the lattice's part, above all where the spins are disordered. In our test at 300 K, MnF₂, MnO and MnTe, and NiO and Fe₂O₃ with a U, came out at 0.7 to 1.4 times their measured conductivities, but Cr₂O₃ at 3.4 times.", "The strongest bonds set the cubic forces' share, which says little of a loosely held atom.", "The carriers' medians are weighted by the heat that each mode carries, and that of the free path needn't be the product of the other two. These medians follow whichever modes still carry the heat, so more scattering can raise them.", "The carriers' speed along a direction is only its part that way, and the figures that name no direction are of the mean.", "Branches are counted from the lowest at each wavevector.", "The phonons' mesh has 891 wavevectors, and a listed mode's share of the heat is that of all its equivalent wavevectors together. The modes nearest Γ also stand for the longer waves that the mesh misses, so their shares, and those of the lowest frequencies, depend on the mesh. The four-phonon rates are sampled at random, so the lifetime and share of a mode that is scattered mostly that way can be far off.", "Tunnelling between branches is in the conductivity, and is left out of the shares of the heat and of the medians.", "The grains' walls are taken to scatter every phonon. The values by axis within one grain have the bulk crystal's tunnelling.", "An element's sites are numbered in the order in which the structure lists them.", "The heat capacity and the diffusivity too are the vibrations' alone.", "Wavevectors q are in the reciprocal axes of the conventional cell.", "The remaining notes are on the crystal's structure and ground state.", "In our tests on five chlorides and bromides, the gap in r²SCAN with a U was up to 1.5 eV too narrow. We have tested no fluoride, whose gap may be several eV too narrow.", "r²SCAN+U+rVV10 can choose the wrong magnetic order, or give one to a crystal that really has none.", "A U can give moments to a compound with one d electron that really has none, as it does the metal SrVO₃, and VO₂, whose ions really pair."], "caution": "Some of these results are doubtful; see the notes after them.", "structure": {"cell": {"a": 5.201, "b": 4.931, "c": 5.333, "beta": 118.1}, "sites": [["V", "2a", 0, 0, 0], ["F", "4e", 0.1055, 0.1879, 0.3516], ["F", "4e", 0.3507, 0.625, 0.6357]], "relaxed_in": "r²SCAN+U+rVV10 (U = 1 eV on V)", "starting_structure": "a measured one from the Crystallography Open Database"}, "values": {"conductivity_W_per_m_K": 2.6, "conductivity_by_axis_W_per_m_K": {"a": 1.6, "b": 2.7, "c": 4.0}, "principal_conductivities_W_per_m_K": [1.1, 2.7, 4.0], "isotopically_pure_conductivity_W_per_m_K": 2.6, "conductivity_in_100_nm_grains_W_per_m_K": 2.4, "conductivity_by_axis_within_one_100_nm_grain_W_per_m_K": {"a": 1.5, "b": 2.6, "c": 3.6}, "frequency_below_which_heat_is_carried_in_100_nm_grains_cm-1": {"50%": 92, "90%": 431}, "percent_of_heat_by_the_lowest_three_branches_in_100_nm_grains": 54, "lattice_thermal_diffusivity_mm2_per_s": 0.96, "isochoric_heat_capacity_MJ_per_m3_K": 2.72, "heat_carriers": {"median_free_path_nm": 3.1, "median_speed_km_per_s": 2.5, "median_lifetime_ps": 1.3, "percent_of_heat_capacity_that_carries_half_the_heat": 4.1}, "heat_carriers_along_the_best_direction": {"median_speed_km_per_s": 2.3, "median_lifetime_ps": 1.4, "percent_of_heat_capacity_that_carries_half_the_heat": 2.7}, "heat_carriers_along_the_worst_direction": {"median_speed_km_per_s": 1.7, "median_lifetime_ps": 2.6, "percent_of_heat_capacity_that_carries_half_the_heat": 0.58}, "frequency_below_which_heat_is_carried_cm-1": {"50%": 78, "90%": 424}, "percent_of_heat_by_frequency_cm-1": {"0 to 100": 57, "100 to 200": 16, "200 to 300": 10, "300 to 400": 5, "400 to 500": 6, "500 to 600": 3, "over 600": 4}, "percent_of_heat_by_branch": {"1": 16, "2": 22, "3": 19, "4": 4, "5": 2, "6": 2, "7 to 30": 35}, "modes_that_carry_the_most_heat": [{"branch": 3, "at": "q = (1/9, 1/11, 0)", "equivalent_wavevectors": 4, "frequency_cm-1": 36, "speed_km_per_s": 4.4, "lifetime_ps": 7.8, "percent_of_heat": 1.8}, {"branch": 2, "at": "q = (1/9, 1/11, −1/9)", "equivalent_wavevectors": 4, "frequency_cm-1": 23, "speed_km_per_s": 3.1, "lifetime_ps": 13, "percent_of_heat": 1.5}, {"branch": 3, "at": "q = (0, 0, 1/9)", "equivalent_wavevectors": 2, "frequency_cm-1": 37, "speed_km_per_s": 4.8, "lifetime_ps": 8.6, "percent_of_heat": 1.5}, {"branch": 2, "at": "q = (1/9, 1/11, 0)", "equivalent_wavevectors": 4, "frequency_cm-1": 31, "speed_km_per_s": 4.2, "lifetime_ps": 6.9, "percent_of_heat": 1.4}, {"branch": 3, "at": "q = (1/9, 0, −1/9)", "equivalent_wavevectors": 2, "frequency_cm-1": 37, "speed_km_per_s": 4.8, "lifetime_ps": 8.0, "percent_of_heat": 1.4}, {"branch": 2, "at": "q = (0, 1/11, 1/9)", "equivalent_wavevectors": 4, "frequency_cm-1": 24, "speed_km_per_s": 2.6, "lifetime_ps": 16, "percent_of_heat": 1.3}, {"branch": 3, "at": "q = (0, 1/11, 0)", "equivalent_wavevectors": 2, "frequency_cm-1": 28, "speed_km_per_s": 4.4, "lifetime_ps": 12, "percent_of_heat": 1.3}, {"branch": 2, "at": "q = (0, 0, 1/9)", "equivalent_wavevectors": 2, "frequency_cm-1": 33, "speed_km_per_s": 4.3, "lifetime_ps": 8.9, "percent_of_heat": 1.2}], "heat_capacity_weighted_anharmonic_linewidth_percent_of_frequency": 5.2, "cubic_forces_at_classical_thermal_displacements_percent_of_harmonic": 18, "four_phonon_percent_of_heat_carrying_phonons_scattering": 27, "tunnelling_percent_of_conductivity": 18}, "ground_state": {"method": "r²SCAN+U+rVV10", "program": "dft", "energy_above_hull_meV_per_atom": 0, "magnetic_order": "antiferromagnetic"}, "notes_on_the_results": {"notes": ["The direction of the lowest principal value lies 3° from the normal to b and c.", "The conductivity would be 39% higher without four-phonon scattering, and 3% lower in the relaxation-time approximation.", "Our own correction for the longest sound waves, which phono3py's mesh samples poorly, gives 7% of the conductivity.", "Tunnelling isn't calculated again for the mean values without four-phonon scattering, with one isotope of each element and in grains, but is held at 0.47 W/(m K).", "By the fitted force constants, the lowest optical mode at Γ is 81 cm⁻¹, with 100% of its kinetic energy on F (50% on F1 and 50% on F2); and the lowest mode of the waves that double the cell, at q = (1/2, 0, 0), is 42 cm⁻¹, moving the atoms mostly along c, with 54% of its kinetic energy on V and 46% on F (33% on F1 and 12% on F2).", "At 300 K its phonons are strongly damped. Heat then also shifts their frequencies, which is left out, and can change the value by a third or more.", "A separate calculation of its harmonic spectrum, by frozen waves, found no imaginary mode at its own wavevectors.", "The remaining notes are on the crystal's structure and ground state.", "Its volume ends 6% smaller than in the measured structure from which it began. The calculation leaves out thermal and zero-point expansion."]}, "run_times": {"this_property": ["Drawing of randomly displaced supercells: 3 s on 4 vCPUs (Intel Xeon).", "r²SCAN+U+rVV10 single point, 142 runs (spin-polarised): from 9 s (40 atoms, 2×2×2 k-mesh) to 47 s (50 atoms, 12 k-points) on 16 vCPUs (AMD EPYC), summing to 42 min.", "r²SCAN+U+rVV10 single point, 4 runs (30 atoms, 2×2×2 k-mesh, spin-polarised): 19 to 21 s each on 4 vCPUs (AMD EPYC), summing to 81 s.", "PBEsol+U single point, 4 runs (10 atoms, spin-polarised): from 7 s (36 k-points, light settings) to 12 s (96 k-points) on 4 vCPUs (AMD EPYC), summing to 35 s.", "PBEsol+U search for the lowest filling of the orbitals, 2 runs (10 atoms, 3×3×3 k-mesh, spin-polarised, light settings): 5 to 9 s each on 4 vCPUs (AMD EPYC).", "PBEsol+U relaxation, 3 runs (10 atoms, spin-polarised): from 8 s (72 k-points, 2 steps) to 18 s (264 k-points, 2 steps) on 16 vCPUs (AMD EPYC), summing to 44 s.", "PBEsol+U single point with band energies, 2 runs (10 atoms, 264 k-points, spin-polarised): 14 s (bands at 68 k-points) and 17 s (bands at 204 k-points) on 16 vCPUs (AMD EPYC).", "PBEsol+U DFPT permittivity and Born charges with their ground state (10 atoms, 120 k-points, 320-point k-mesh for the field's response in a reduced basis, 960-point k-mesh for the sum of the electric susceptibility, spin-polarised): 3.6 min on 16 vCPUs (AMD EPYC).", "phono3py and FourPhonon, phonon Boltzmann transport with three-phonon scattering and randomly sampled four-phonon processes, after a fit of force constants to given forces (10 atoms, 891 three-phonon q-points): 3.7 min on 16 vCPUs (Intel Xeon).", "Together these used 14 vCPU-hours."]}}